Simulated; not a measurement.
{"formula": "Zr3PdZn8", "space_group": "R3m", "property": "a calculation that gave no result", "of": {"calculation": "magnetocrystalline anisotropy", "settings": {"functional": "r2SCAN", "self-consistent": false}}, "method": {"name": "magnetocrystalline anisotropy, for the crystal as relaxed in r²SCAN", "program": "dft"}, "notes": ["The remaining notes are on the crystal's structure and ground state.", "r²SCAN can give a metal moments that are too large, or that the real one lacks, and can choose the wrong order."], "caution": "The crystal's structure or ground state is in some doubt; see the notes after the results.", "structure": {"cell": {"a": 5.096, "c": 25.276}, "sites": [["Zr", "3a", 0, 0, 0], ["Zr", "3a", 0, 0, 0.1269], ["Zr", "3a", 0, 0, 0.5063], ["Pd", "3a", 0, 0, 0.6251], ["Zn", "3a", 0, 0, 0.3146], ["Zn", "3a", 0, 0, 0.8154], ["Zn", "9b", 0.1662, 0.8338, 0.3979], ["Zn", "9b", 0.1663, 0.8337, 0.8992]], "relaxed_in": "r²SCAN", "starting_structure": "a calculated one from the Alexandria database"}, "ground_state": {"method": "r²SCAN", "program": "dft", "energy_above_hull_meV_per_atom": 21, "magnetic_order": "ferromagnetic", "kind_of_order_is_decided_in_this_method": false}, "notes_on_the_results": {"notes": ["The anisotropy is not settled, since the spins' response to spin–orbit coupling could not be solved.", "The remaining notes are on the crystal's structure and ground state.", "The magnetic order is undecided, since the lowest states are too close to rank with confidence."]}, "run_times": {"this_calculation": ["r²SCAN single point with force-theorem magnetic anisotropy, stopped by an error (12 atoms, 256 k-points, spin-polarised): 54 s on 16 vCPUs (AMD EPYC)."]}}